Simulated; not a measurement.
{"formula": "BaV2O5(SeO3)", "space_group": "Pnma", "property": "the gap in a hybrid whose exact exchange follows the crystal's screening at every distance", "method": {"name": "a range-separated dielectric-dependent hybrid, starting from the crystal as relaxed in r²SCAN", "program": "dft", "run_in": "DD-RSH-CAM with spin–orbit coupling", "in_general": "DD-RSH-CAM (Chen et al., 2018, Phys. Rev. Materials 2, 073803) has full exact exchange at short range, and at long range a share 1/ε∞, by r²SCAN. Elements beyond Ni bring spin–orbit coupling, except beside some lanthanides. Zero-point motion is omitted. On 37 semiconductors without O or Cu, at measured cells, its mean error was 0.16 eV, and plain HSE06's 0.22. Many oxides' gaps are 0.5 to 1 eV too wide. The DFT code gives the permittivity, the screening and the levels. Our own scripts fit the range, and find the band edges, taking levels between the k-mesh's points from a like hybrid of shorter range.", "caveats": ["Where a band edge is made of d levels whose shell isn't full, DD-RSH-CAM's gap can be far too wide: by 1 to 3 eV in the monoxides from MnO to NiO (Liu et al., 2020, J. Phys.: Condens. Matter 32, 015502). In our tests it is 0.7 eV too wide in TiO₂, whose shell is empty, and in LiCoO₂, whose cobalt has no moment, it is 6.5 eV where HSE06 gives 4.2."]}, "notes": ["The DFT code calculated the crystal as relaxed in r²SCAN, with no atom moved, and made its orbitals self-consistent in the dielectric-dependent hybrid DD-RSH-CAM. Here its share of exact exchange falls from 100% at short range to 23.6% at long range, and the rest is PBE's. The share is half way down when two electrons are 0.36 Å apart.", "Where a band edge is made of d levels whose shell isn't full, DD-RSH-CAM's gap can be far too wide: by 1 to 3 eV in the monoxides from MnO to NiO (Liu et al., 2020, J. Phys.: Condens. Matter 32, 015502). In our tests it is 0.7 eV too wide in TiO₂, whose shell is empty, and in LiCoO₂, whose cobalt has no moment, it is 6.5 eV where HSE06 gives 4.2."], "values": {"band_gap_by_DD-RSH-CAM_in_eV": 4.65, "excess_of_the_least_direct_gap_over_the_band_gap_by_DD-RSH-CAM_in_eV": 0.07, "electronic_permittivity_by_r²SCAN": 4.23, "inverse_range_of_the_screening_in_Å⁻¹": 1.33}, "structure": {"cell": {"a": 14.051, "b": 5.366, "c": 9.02}, "sites": [["Ba", "4c", 0.0784, 0.25, 0.199], ["V", "4c", 0.2868, 0.25, 0.4404], ["V", "4c", 0.3391, 0.25, 0.0313], ["Se", "4c", 0.1021, 0.25, 0.7798], ["O", "4c", 0.2754, 0.25, 0.1878], ["O", "4c", 0.3043, 0.25, 0.614], ["O", "4c", 0.451, 0.25, 0.079], ["O", "4c", 0.4851, 0.25, 0.7373], ["O", "8d", 0.112, 0.0041, 0.9061], ["O", "8d", 0.1932, 0.0133, 0.4226]], "relaxed_in": "r²SCAN", "starting_structure": "a measured one from the Crystallography Open Database"}, "notes_on_the_results": {"notes": ["The share at long range is the inverse of the electronic permittivity, which by perturbation theory in r²SCAN is 4.23, the mean of the principal values 3.68, 4.00 and 5.01.", "The inverse range, μ = 1.33 Å⁻¹, is fitted to the screening, as calculated at 1576 wavevectors in the random-phase approximation on r²SCAN's bands.", "Band gap in DD-RSH-CAM, with spin–orbit coupling: 4.65 eV, indirect, from the zone-boundary point k = (0, 0.5, 0.5) to Γ. The least direct gap is 4.73 eV, at Γ. Without the coupling the band gap is the same. The change that the coupling makes was found on a coarser k-mesh. Here k is in the reciprocal axes of the conventional cell."]}, "run_times": {"this_calculation": ["r²SCAN DFPT permittivity and Born charges with their ground state (48 atoms, 30 k-points, further k-points of its own for the field's response): 81 s on 16 vCPUs (Intel Xeon).", "RPA@r²SCAN dielectric matrix at one q-point with its ground state (48 atoms, 2 k-points, 2,837 empty bands, 100 eV screening cutoff): 5.5 min on 16 vCPUs (Intel Xeon).", "DD-RSH-CAM single point (48 atoms, 20 k-points): 3.1 min on 32 vCPUs (AMD EPYC).", "DD-RSH-CAM single point (48 atoms, 6 k-points): 3.6 min on 16 vCPUs (AMD EPYC).", "DD-RSH-CAM's screened stand-in single point with band energies (48 atoms, 20 k-points, bands at 6 k-points): 14 min on 32 vCPUs (Intel Xeon).", "DD-RSH-CAM's screened stand-in single point with band energies (48 atoms, 6 k-points, bands at 6 k-points): 5.5 min on 16 vCPUs (AMD EPYC).", "r²SCAN+SOC single point with band energies (48 atoms, 12 k-points, with a search for the band edges over many further k-points): 48 s on 16 vCPUs (Intel Xeon).", "DD-RSH-CAM+SOC single point (48 atoms, 6 k-points): 23 min on 32 vCPUs (AMD EPYC).", "DD-RSH-CAM's screened stand-in+SOC single point with band energies (48 atoms, 6 k-points, bands at 1 k-point): 19 min on 32 vCPUs (AMD EPYC).", "Together these used 36 vCPU-hours."]}}